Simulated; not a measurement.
{"formula": "PbF2", "space_group": "Fm-3m", "property": "sound speeds, the Debye temperature, and rough estimates of the thermal conductivity", "method": {"name": "Christoffel's equation for sound, starting from the crystal as relaxed in revPBE+D3", "program": "dft", "run_in": "revPBE+D3", "by_quantity": ["Debye temperature, longitudinal speed of sound, transverse speed of sound: revPBE+D3, from the elastic constants"], "in_general": "The elastic constants, from strained cells in the ground state's own method, give the speeds and the Debye temperature. Cahill's model gives the conductivity of a glass, and Slack's formula a rough one for the crystal, with no scattering calculated and the anharmonicity guessed from Poisson's ratio. In our test on 51 measured crystals, with r²SCAN's elastic constants, Slack's was typically off by a factor of 2.6, either way. The ground state's own program gives the stresses. Our own scripts fit the elastic constants to them, and apply the published formulas."}, "structure": {"cell": {"a": 6}, "sites": [["Pb", "4a", 0, 0, 0], ["F", "8c", 0.25, 0.25, 0.25]], "relaxed_in": "revPBE+D3", "starting_structure": "a measured one from the Crystallography Open Database"}, "values": {"longitudinal_sound_speed_of_a_polycrystal_in_km/s": 3.52, "shear_sound_speed_of_a_polycrystal_in_km/s": 1.71, "Debye_mean_of_the_sound_speeds_in_km/s": 1.91, "highest_sound_speed_in_any_direction_in_km/s": 3.62, "lowest_sound_speed_in_any_direction_in_km/s": 1.61, "acoustic_impedance_of_a_polycrystal_in_MRayl": 26.6, "Debye_temperature_from_the_elastic_constants_in_K": 217, "least_lattice_thermal_conductivity_at_300_K_by_Cahill's_model_in_W/(m_K)": 0.54, "lattice_thermal_conductivity_at_300_K_by_Slack's_formula_in_W/(m_K)": 2.4}, "notes_on_the_results": {"notes": ["Sound, from the elastic constants by the DFT code's revPBE+D3: in a polycrystal 3.52 km/s lengthwise and 1.71 in shear, from a bulk modulus of 64.3 GPa, a shear modulus of 21.9 GPa and a density of 7.54 g/cm³. Its acoustic impedance is 26.6 MRayl.", "The three waves' speeds in km/s are 3.62, 1.61 and 1.61 along a. Over all directions they range from 1.61 to 3.62.", "Debye temperature: 217 K, from a mean speed of 1.91 km/s, which is over the single crystal's directions and weights the slowest waves most.", "Cahill's model gives 0.54 W/(m K) at 300 K for the conductivity that its lattice would have as a glass, which is roughly the least that it could have.", "Slack's formula gives 2.4 W/(m K) at 300 K, for 3 atoms in the primitive cell and a Grüneisen parameter of 2.11, which is only guessed from Poisson's ratio, 0.35. No scattering of phonons was calculated."]}, "run_times": {"this_calculation": ["revPBE+D3 relaxation in a fixed cell for the elastic constants, 2 runs (3 atoms, 7×7×7 k-mesh, 3 steps): 4 to 5 s each on 4 vCPUs (Intel Xeon)."]}}